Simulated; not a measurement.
{"formula": "Sr2NBr", "space_group": "R-3m", "property": "surface energy and band edges", "of": {"face": "(0 0 0 1)", "termination": "half a plane of Br, with Sr at 2.33 Å beneath it as cut"}, "method": {"name": "r²SCAN on a slab, with HSE06 for the band edges that are marked so", "program": "dft", "known_error": "In our tests on ten faces, ionisation energies were on average 0.4 eV off in HSE06 and 0.8 in r²SCAN, and up to 1.1 and 1.7 too low (MgO), and seven faces' affinities 0.3 and 0.4 eV off on average, and up to 0.9 and 1.2; the surface energy is untested."}, "notes": ["The band edges are the crystal's own, and leave out the face's states in the gap.", "The cut leaves half of one plane on each side, and a face that ends in a whole plane can have very different values.", "The cut breaks 22.4 Sr–Br (3.26 Å) bonds per nm², for the two new faces together.", "The slab is bare and stoichiometric. A learned potential (PET-OMat) chose its cut and starting positions, from which r²SCAN relaxed it, with its middle held. A reconstruction may have been missed.", "The remaining notes are on the crystal's structure and ground state.", "The gap in r²SCAN is typically 20 to 30% too narrow, by our tests."], "values": {"surface_energy_J_per_m2": 0.53, "ionisation_energy_eV": 5.27, "electron_affinity_eV": 2.99, "ionisation_energy_hse06_eV": 5.74, "electron_affinity_hse06_eV": 2.86, "gap_at_face_eV": 1.92, "empty_surface_states_below_conduction_bottom_eV": 0.36, "tensile_surface_stress_averaged_over_directions_N_per_m": 0.1, "outer_atoms_move_out_from_slab_middle_A": {"Br": -0.18}}, "structure": {"cell": {"a": 3.932, "c": 21.985}, "sites": [["Sr", "6c", 0, 0, 0.2728], ["N", "3a", 0, 0, 0], ["Br", "3b", 0, 0, 0.5]], "relaxed_in": "r²SCAN", "starting_structure": "a measured one from the Crystallography Open Database", "slab": {"atoms": 24, "thickness_A": 22.0, "surface_cell": {"a": 3.93, "b": 6.81, "gamma": 90.0}}}, "ground_state": {"method": "r²SCAN", "program": "dft", "energy_above_hull_meV_per_atom": 0, "magnetic_order": "none"}, "run_times": {"this_property": ["The learned potential PET-OMat, first guess at the structure, which DFT may not use (4 atoms): 10 s on 4 vCPUs (AMD EPYC).", "The learned potential PET-OMat, screening and relaxations of candidate slabs, 3 runs (at most 128 atoms): from 19 s (1 face) to 2.1 min (13 faces) on 16 vCPUs (AMD EPYC), summing to 3.1 min.", "r²SCAN relaxation in a fixed cell, 6 runs (cell with vacuum): from 8 s (16 atoms, 15 k-points, 4 steps) to 43 s (56 atoms, 9 k-points, 5 steps) on 16 vCPUs (AMD EPYC), summing to 2.1 min.", "r²SCAN single point, 8 runs: from 9 s (4 atoms, 162 k-points) to 35 s (24 atoms, 18 k-points, cell with vacuum) on 4 vCPUs (AMD EPYC), summing to 2.4 min.", "r²SCAN single point, 4 runs (cell with vacuum): from 14 s (28 atoms, 18 k-points) to 27 s (56 atoms, 9 k-points) on 16 vCPUs (AMD EPYC), summing to 75 s.", "r²SCAN single point with band energies, 3 runs (cell with vacuum): from 23 s (24 atoms, 18 k-points, bands at 26 k-points) to 64 s (56 atoms, 9 k-points, bands at 20 k-points) on 16 vCPUs (AMD EPYC), summing to 2.0 min.", "r²SCAN single point with band energies, 2 runs (4 atoms, bands at 1 k-point): 4 s (108 k-points) and 4 s (81 k-points) on 4 vCPUs (AMD EPYC).", "HSE06 single point, 4 runs: from 9 s (4 atoms, 108 k-points) to 56 s (40 atoms, 4 k-points, cell with vacuum) on 16 vCPUs (AMD EPYC), summing to 1.9 min.", "Together these used 2.9 vCPU-hours.", "These runs were for 3 cuts of its faces together."]}}